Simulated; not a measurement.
{"property": "adsorption energy", "adsorbate": "Cl2", "adsorbate_name": "chlorine", "adsorbate_formula": "Cl2", "surface": "a free monolayer of h-BN", "series": ["Adsorption of chlorinating gases on a free monolayer of h-BN, changing the gas", "Adsorption of Cl2 on layered materials, changing the material"], "definition": "The energy of the slab with one adsorbate, less those of the relaxed clean slab and the free adsorbate, so that a negative one means binding. It has no zero-point, thermal or spin–orbit term.", "method": "Plane-wave PAW DFT, with a dipole correction and Gaussian smearing of 0.01 eV, extrapolated to none. r²SCAN+rVV10 relaxed the slabs at a cutoff of 570 eV with the Γ point. rev-vdW-DF2, RPBE-D3, HSE06-D3 and ωB97M-V are self-consistent single points on those structures, at 510 eV (570 for ωB97M-V). D3 is the dftd3 library's, with zero damping for RPBE and Becke–Johnson damping for HSE06. The free adsorbate is in a box, at Γ. The DFT code's cutoffs are the middle of a smooth edge, and its single points have its search for lower electronic states. The slab's runs have no spin, and that with the adsorbate was tested for a magnetic state.", "slab": "The sheet has the bulk crystal's lattice, and one atom is held so that it can't drift. Its cell has 25 B and 25 N, and one adsorbate on one side, which is 0.74 per nm².", "search": "The learned potential PET-MAD with D3 proposed poses from 80 starts and 24 further moves. DFT took a few steps in 4 trials, and went on to relax 4. The search was for the whole molecule, and didn't look for its reactions, whose products may lie much lower. Starts were put in contact, so a barrier may lie between the gas and a structure here.", "known_errors": "Against 9 measured energies of hydrocarbons, N₂ and CO on graphite or graphene, r²SCAN+rVV10 passed our check. It missed them by 0.01 eV on average (3% of their mean), and changes between like cases by 0.02 eV (7%). The other methods' errors in the energies were 6% in rev-vdW-DF2 and 6% in RPBE-D3. None of those adsorbates had Cl, so this case counts as unchecked. In 76 adsorptions of molecules on silicon and, less often, its oxide and nitride, mostly weak ones, the mean differences from our values corrected to CCSD(T) were 8% (0.05 eV) for r²SCAN+rVV10, 10% for rev-vdW-DF2, 12% for ωB97M-V, 15% for RPBE-D3 and 17% for HSE06-D3. In 70 random cases, two searches that were at least as thorough as this one differed by over 0.05 eV in five (by up to 1.2 eV, or about 50%), and in a sixth only one of them found a minimum with the molecule whole. So a lower structure is missed in a few per cent or more. In 25 cases, 1.3 to 2 times the area moved the energy by 0.02 eV on average (1%), and 0.19 at most. In 27 cases on nine crystalline faces, a slab half as thick again moved it by 0.01 eV on average (1%) and 0.08 at most, but on rutile TiO₂(110) the thickness moved it by up to 0.3 eV (12%).", "adsorption_energy_eV": {"r²SCAN+rVV10": -0.26, "rev-vdW-DF2": -0.25, "RPBE-D3": -0.22, "HSE06-D3": -0.21, "ωB97M-V": -0.19}, "agreement": "The 5 functionals agree on the sign. They span 0.07 eV, or 27% of r²SCAN+rVV10's value.", "in_r²SCAN+rVV10": {"geometry": {"about": "A bond here is a distance within 0.4 Å of the sum of two covalent radii, or 0.3 Å with H.", "binding": "No atom of it is within bonding distance of the surface, and it has no ordinary hydrogen bond.", "pair_that_comes_nearest_to_a_bond_ang": {"adsorbate Cl to surface N": 2.77}, "height_of_its_lowest_Cl_over_the_outermost_B_and_N_ang": 2.79, "its_most_changed_bonds_free_and_adsorbed_ang": {"Cl–Cl": [[1.99, 2.019]]}, "largest_move_in_the_slab_but_for_H_ang": {"N": 0.04}, "shortest_distance_to_its_periodic_images_ang": 12.41}, "parts_of_the_energy_eV": {"straining_the_slab": 0.01, "straining_the_adsorbate": 0.01, "joining_the_two_in_those_shapes": -0.28}, "rVV10's_term_within_the_whole_eV": -0.11, "bader_charges_e": {"net_on_the_adsorbate's_atoms": -0.07}, "dipole_of_the_free_adsorbate_debye": 0.0, "shift_of_the_vacuum_level_on_adsorption_eV": 0.23, "vibrations": {"about": "Harmonic and unscaled. The slab is fixed. Modes against the surface are rough, and those under 100 cm⁻¹ aren't listed.", "free_per_cm": [554], "adsorbed_per_cm": [490], "change_of_zero_point_energy_on_adsorption_eV": 0.01}, "other_relaxed_structures": [{"binding": "No atom of it is within bonding distance of the surface, and it has no ordinary hydrogen bond.", "energy_from_the_same_zero_eV": -0.21}], "structure": {"about": "In Å, from the slab's nearest atom, with z along the outward normal.", "cell_ang": [[12.503, 0.0, 0.0], [-6.251, 10.828, 0.0], [0.0, 0.0, 17.0]], "adsorbate": ["Cl -0.20 0.06 2.76", "Cl -0.46 0.13 4.76"], "nearest_atoms_of_the_slab": ["N 0.00 0.00 0.00", "B -1.26 0.73 -0.04", "B 0.00 -1.45 -0.02", "B 1.26 0.73 -0.01", "N -2.50 0.00 -0.05", "N -1.25 2.17 -0.05", "N -1.25 -2.17 -0.04", "N 1.25 2.17 -0.03", "N 1.25 -2.17 -0.02", "N 2.50 0.00 -0.02"]}}, "orbital_levels_from_the_vacuum_eV": {"about": "A thin slab's edges differ from a thick crystal's, and may be those of either face. An empty level within 1.2 eV of the vacuum is left out.", "r²SCAN+rVV10": {"clean_slab_over_the_whole_zone": {"highest_filled": -6.03}, "free_adsorbate": {"highest_filled": -7.58, "lowest_empty": -4.12}, "clean_slab_on_the_mesh": {"highest_filled": -6.44}, "with_the_adsorbate_on_the_mesh": {"highest_filled": -6.65, "lowest_empty": -3.91, "shares_of_those_on_the_adsorbate": [0.0, 0.92]}}, "HSE06": {"clean_slab_over_the_whole_zone": {"highest_filled": -6.57}, "free_adsorbate": {"highest_filled": -8.32, "lowest_empty": -3.57}, "clean_slab_on_the_mesh": {"highest_filled": -7.0}, "with_the_adsorbate_on_the_mesh": {"highest_filled": -7.19, "lowest_empty": -3.38, "shares_of_those_on_the_adsorbate": [0.0, 0.93]}}}, "runs_below": "They are those on the slab with its adsorbate, and any that ran out of memory. The references' had like inputs, and are left out with their warnings. The first steps were stopped after six on purpose, which the DFT code can call a failure.", "run_times": ["search for poses with the learned potential PET-MAD-S 1.6.0 and D3 (52 atoms): 270 s on 16 vCPUs (AMD EPYC).", "r²SCAN+rVV10 first steps from several poses in the DFT code (52 atoms): 140 s on 8 vCPUs (Intel Xeon).", "r²SCAN+rVV10 relaxation, 4 runs (52 atoms): 12 to 96 s each on 8 vCPUs (AMD EPYC).", "r²SCAN+rVV10 forces at displaced structures, for vibrations, in the DFT code (52 atoms): 116 s on 8 vCPUs (AMD EPYC).", "r²SCAN+rVV10 single point, 2 runs (52 atoms): 125 to 136 s each on 8 vCPUs (Intel Xeon).", "rev-vdW-DF2 and RPBE single points (52 atoms): 15 s on 8 vCPUs (AMD EPYC).", "HSE06 single point (52 atoms): 111 s on 8 vCPUs (AMD EPYC).", "ωB97M-V single point (52 atoms): 354 s on 8 vCPUs (AMD EPYC)."]}